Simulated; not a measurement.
{"formula": "AuZn5", "space_group": "Cm", "property": "electric field gradients and quadrupole couplings", "method": {"name": "r²SCAN", "program": "dft", "known_error": "These runs use's own PAW data, which differ from the ground state's."}, "notes": ["The gradients are for atoms at rest. Vzz is the tensor's principal value of largest size. A coupling is the size of eQVzz/h, for the isotope's tabulated quadrupole moment Q (Stone, IAEA, INDC(NDS)-0833, 2021). A site's number counts its element's sites in the structure's order.", "Spin–orbit coupling is left out, which can move the gradients at and beside Au. In our tests it moved some heavy elements' by next to nothing, and Bi's in Bi₂Se₃ by over half."], "caution": "Some of these results are doubtful; see the notes after them.", "structure": {"cell": {"a": 9.839, "b": 2.845, "c": 6.45, "beta": 102.65}, "sites": [["Au", "2a", 0, 0, 0], ["Zn", "2a", 0.0581, 0, 0.6081], ["Zn", "2a", 0.334, 0, 0.6674], ["Zn", "2a", 0.3925, 0, 0.288], ["Zn", "2a", 0.6723, 0, 0.3392], ["Zn", "2a", 0.723, 0, 0.9448]], "relaxed_in": "r²SCAN", "starting_structure": "a calculated one from the Alexandria database"}, "values": {"sites": {"Au": {"Vzz_1e21_V_per_m2": 5.33, "asymmetry": 0.39, "Vzz_axis": "at 56° to its shortest bond (to Zn)", "isotope": "197Au", "quadrupole_coupling_size_MHz": 70.5, "highest_NQR_line_MHz": 36.1}, "Zn1": {"Vzz_1e21_V_per_m2": -1.36, "asymmetry": 0.99, "isotope": "67Zn", "quadrupole_coupling_size_MHz": 4.01, "highest_NQR_line_MHz": 1.06}, "Zn2": {"Vzz_1e21_V_per_m2": 1.28, "asymmetry": 0.22, "isotope": "67Zn", "quadrupole_coupling_size_MHz": 3.77, "highest_NQR_line_MHz": 1.12}, "Zn3": {"Vzz_1e21_V_per_m2": -2.02, "asymmetry": 0.13, "isotope": "67Zn", "quadrupole_coupling_size_MHz": 5.96, "highest_NQR_line_MHz": 1.78}, "Zn4": {"Vzz_1e21_V_per_m2": -1.47, "asymmetry": 0.99, "isotope": "67Zn", "quadrupole_coupling_size_MHz": 4.32, "highest_NQR_line_MHz": 1.15}, "Zn5": {"Vzz_1e21_V_per_m2": -3.16, "asymmetry": 0.1, "isotope": "67Zn", "quadrupole_coupling_size_MHz": 9.32, "highest_NQR_line_MHz": 2.79}}}, "ground_state": {"method": "r²SCAN", "program": "dft", "energy_above_hull_meV_per_atom": 31, "magnetic_order": "none"}, "notes_on_the_results": {"notes": ["At Au, a coarser mesh of k-points changes the gradient by 7%.", "By Löwdin's projections in the DFT code, Au's d orbitals hold 9.77 electrons, and dxy + dx²−y² − (dxz + dyz)/2 − dz² is 0.00, with z along the axis of Vzz. These counts move charge from anions to cations, so they compare only between sites with like neighbours, and to about 0.03 electron. A positive imbalance makes Vzz more positive, but uneven p orbitals, which aren't counted, often outweigh it.", "The gradient at Au is less sure than the known error says. Those of linear gold(I) were 11 to 38% too small, and those of square-planar gold(III) up to 1.9 mm/s off, most of all where the measured one is near zero.", "At Zn1, Zn2, Zn3, Zn4 and Zn5, a coarser mesh of k-points may change the gradient by up to a quarter, or by 0.04 × 10²¹ V/m² where it is small.", "Where the asymmetry is near 1, Vzz's sign and axis say little.", "The remaining notes are on the crystal's structure and ground state.", "Another structure of this formula, one from Alexandria in space group P-62m, lies 29 meV per atom below the crystal."]}, "run_times": {"this_property": ["r²SCAN single point with electric field gradients (6 atoms, 5,400 k-points): 31 s on 16 vCPUs (Intel Xeon).", "r²SCAN single point with electric field gradients on a coarser k-mesh as a check (6 atoms, 2,400 k-points): 90 s on 4 vCPUs (Intel Xeon).", "r²SCAN single point (6 atoms, 960 k-points): 72 s on 4 vCPUs (Intel Xeon).", "Together these used 19 vCPU-minutes."]}}